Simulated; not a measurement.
{"formula": "V2OF4", "space_group": "C2/c", "property": "lattice thermal conductivity", "of": {"temperature_K": 600}, "method": {"name": "the phonons' Boltzmann equation with three-phonon, four-phonon and isotope scattering but none by spins, and wave-like tunnelling between branches, on forces from r²SCAN+U", "program": "The DFT code, phono3py 4.13 and FourPhonon 1.3, with our own scripts for the force constants", "known_error": "In our test of r²SCAN near 300 K on 44 crystals that are bonded in three dimensions, it lay typically 13% above single crystals' measured values and 50% above polycrystals', and one in ten was off by a factor of 2. None of those was a metal or a magnet, or held hydrogen."}, "notes": ["The crystal is taken as perfectly ordered, and any mixing of its elements on one kind of site, as in a solid solution, would usually lower the conductivity, and greatly if their masses differ widely.", "The conductivity is a mean over directions, for the perfect lattice as it is at 0 K, whether or not that survives to this temperature.", "The force constants were fitted to the forces in 50 randomly displaced supercells, with Born charges found by perturbation theory with PBEsol+U, on the crystal as relaxed in that, with a U of 2.4 eV on V.", "The strongest bonds set the cubic forces' share, which says little of a loosely held atom.", "The carriers' medians are weighted by the heat that each mode carries, and that of the free path needn't be the product of the other two. These medians follow whichever modes still carry the heat, so more scattering can raise them.", "Branches are counted from the lowest at each wavevector.", "The phonons' mesh has 594 wavevectors, and a listed mode's share of the heat is that of all its equivalent wavevectors together. The modes nearest Γ also stand for the longer waves that the mesh misses, so their shares, and those of the lowest frequencies, depend on the mesh.", "Tunnelling between branches is in the conductivity, and is left out of the shares of the heat and of the medians.", "An element's sites are numbered in the order in which the structure lists them.", "The heat capacity and the diffusivity too are the vibrations' alone.", "Wavevectors q are in the reciprocal axes of the conventional cell.", "The remaining notes are on the crystal's structure and ground state.", "In our tests on five chlorides and bromides, the gap in r²SCAN with a U was up to 1.5 eV too narrow. We have tested no fluoride, whose gap may be several eV too narrow.", "r²SCAN+U can choose the wrong magnetic order, or give one to a crystal that really has none."], "values": {"conductivity_W_per_m_K": 4.1, "conductivity_by_axis_W_per_m_K": {"a": 3.9, "b": 3.8, "c": 5.0}, "principal_conductivities_W_per_m_K": [3.6, 3.8, 5.1], "isotopically_pure_conductivity_W_per_m_K": 4.1, "conductivity_in_100_nm_grains_W_per_m_K": 3.5, "conductivity_by_axis_within_one_100_nm_grain_W_per_m_K": {"a": 3.3, "b": 3.2, "c": 4.3}, "frequency_below_which_heat_is_carried_in_100_nm_grains_cm-1": {"50%": 83, "90%": 275}, "percent_of_heat_by_the_lowest_three_branches_in_100_nm_grains": 75, "lattice_thermal_diffusivity_mm2_per_s": 1.2, "isochoric_heat_capacity_MJ_per_m3_K": 3.34, "heat_carriers": {"median_free_path_nm": 15, "median_speed_km_per_s": 3.3, "median_lifetime_ps": 3.7, "percent_of_heat_capacity_that_carries_half_the_heat": 1.1}, "frequency_below_which_heat_is_carried_cm-1": {"50%": 73, "90%": 230}, "percent_of_heat_by_frequency_cm-1": {"0 to 50": 27, "50 to 100": 44, "100 to 150": 13, "150 to 200": 4, "200 to 250": 3, "250 to 300": 2, "300 to 350": 1, "350 to 400": 2, "over 400": 4}, "percent_of_heat_by_branch": {"1": 33, "2": 28, "3": 18, "4": 2, "5": 1, "6": 1, "7 to 42": 16}, "modes_that_carry_the_most_heat": [{"branch": 1, "at": "q = (0, 0, 1/9)", "equivalent_wavevectors": 2, "frequency_cm-1": 20, "speed_km_per_s": 3.3, "lifetime_ps": 45, "percent_of_heat": 2.0}, {"branch": 3, "at": "q = (0, 0, 1/9)", "equivalent_wavevectors": 2, "frequency_cm-1": 38, "speed_km_per_s": 5.6, "lifetime_ps": 15, "percent_of_heat": 1.9}, {"branch": 3, "at": "q = (0, 1/11, 0)", "equivalent_wavevectors": 2, "frequency_cm-1": 33, "speed_km_per_s": 5.2, "lifetime_ps": 19, "percent_of_heat": 1.9}, {"branch": 2, "at": "q = (0, 1/11, 1/9)", "equivalent_wavevectors": 4, "frequency_cm-1": 27, "speed_km_per_s": 3.3, "lifetime_ps": 21, "percent_of_heat": 1.6}, {"branch": 3, "at": "q = (0, 1/11, 1/9)", "equivalent_wavevectors": 4, "frequency_cm-1": 61, "speed_km_per_s": 6.3, "lifetime_ps": 5.4, "percent_of_heat": 1.5}, {"branch": 1, "at": "q = (1/3, 1/11, 0)", "equivalent_wavevectors": 4, "frequency_cm-1": 36, "speed_km_per_s": 3.4, "lifetime_ps": 14, "percent_of_heat": 1.4}, {"branch": 2, "at": "q = (1/3, 1/11, 0)", "equivalent_wavevectors": 4, "frequency_cm-1": 37, "speed_km_per_s": 3.9, "lifetime_ps": 10, "percent_of_heat": 1.3}, {"branch": 1, "at": "q = (0, 1/11, 1/9)", "equivalent_wavevectors": 4, "frequency_cm-1": 23, "speed_km_per_s": 2.6, "lifetime_ps": 26, "percent_of_heat": 1.3}], "heat_capacity_weighted_anharmonic_linewidth_percent_of_frequency": 3.8, "cubic_forces_at_classical_thermal_displacements_percent_of_harmonic": 26, "four_phonon_percent_of_heat_carrying_phonons_scattering": 10, "tunnelling_percent_of_conductivity": 16}, "structure": {"cell": {"a": 12.613, "b": 4.823, "c": 5.559, "beta": 104.22}, "sites": [["V", "8f", 0.136, 0.2429, 0.281], ["O", "4e", 0, 0.1367, 0.25], ["F", "8f", 0.1136, 0.4162, 0.9532], ["F", "8f", 0.2022, 0.0826, 0.631]], "relaxed_in": "r²SCAN+U (U = 1 eV on V)", "starting_structure": "a calculated one from the Alexandria database"}, "ground_state": {"method": "r²SCAN+U", "program": "dft", "energy_above_hull_meV_per_atom": 68, "magnetic_order": "antiferromagnetic"}, "notes_on_the_results": {"notes": ["The direction of the lowest principal value lies 12° from the normal to b and c.", "The forces are those of the antiferromagnetic state that was calculated, at 0 K. Its spins or orbitals then have less symmetry than the crystal, so the fit averages the force constants over their domains, and misses the harmonic forces by 0.7%. Heat that the spins carry is left out, and so is their scattering of phonons. That scattering would lower the lattice's part, above all where the spins are disordered. In our test at 300 K, MnF₂, MnO and MnTe, and NiO and Fe₂O₃ with a U, came out at 0.7 to 1.4 times their measured conductivities, but Cr₂O₃ at 3.4 times.", "The conductivity would be 10% higher without four-phonon scattering, and unchanged in the relaxation-time approximation.", "Our own correction for the longest sound waves, which phono3py's mesh samples poorly, gives 10% of the conductivity.", "The grains' walls are taken to scatter every phonon. The conductivity in grains includes 0.68 W/(m K) of tunnelling, which was calculated again with the walls' scattering added to the modes' widths. The values by axis within one grain include tunnelling.", "Tunnelling isn't calculated again for the mean values without four-phonon scattering and with one isotope of each element, but is held at 0.68 W/(m K).", "By the fitted force constants, the lowest optical mode at Γ is 120 cm⁻¹, with 62% of its kinetic energy on F (53% on F1) and 31% on V; and the lowest mode of the waves that double the cell, at the zone-boundary point q = (1, 0, 0), is 53 cm⁻¹, moving the atoms mostly along c, with 55% of its kinetic energy on V and 45% on F (23% on F1 and 22% on F2). A mode can be low because its atoms are heavy, so these shares needn't show which atom is held most loosely.", "A separate calculation of its harmonic spectrum, by frozen waves, found no imaginary mode at its own wavevectors."]}, "run_times": {"this_property": ["Drawing of randomly displaced supercells: 2 s on 4 vCPUs (AMD EPYC).", "r²SCAN+U single point, 54 runs (spin-polarised): from 52 s (84 atoms, 2×2×2 k-mesh) to 10 min (140 atoms, 12 k-points) on 16 vCPUs, summing to 3.1 h.", "PBEsol+U single point, 3 runs (28 atoms, spin-polarised): from 20 s (140 k-points) to 26 s (32 k-points) on 16 vCPUs (Intel Xeon), summing to 67 s.", "PBEsol+U search for the lowest filling of the orbitals (28 atoms, 12 k-points, spin-polarised, light settings): 93 s on 4 vCPUs (Intel Xeon).", "PBEsol+U relaxation (28 atoms, 32 k-points, spin-polarised, 6 steps): 29 s on 16 vCPUs (Intel Xeon).", "PBEsol+U single point with band energies, 2 runs (28 atoms, 140 k-points, spin-polarised): 31 s (bands at 141 k-points) and 45 s (bands at 39 k-points) on 16 vCPUs.", "PBEsol+U DFPT permittivity and Born charges with their ground state (28 atoms, 72 k-points, further k-points of its own for the field's response, spin-polarised): 2.6 min on 16 vCPUs (AMD EPYC).", "phono3py and FourPhonon, phonon Boltzmann transport with three-phonon scattering and randomly sampled four-phonon processes, after a fit of force constants to given forces (14 atoms, 594 three-phonon q-points): 6.3 min on 16 vCPUs (Intel Xeon).", "Together these used 53 vCPU-hours."]}}